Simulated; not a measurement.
{"formula": "Ba2AuS", "space_group": "Pmmn", "property": "band gap", "method": {"name": "HSE06, without phonons or spin–orbit coupling", "program": "dft", "known_error": "In our tests HSE06 closed several narrow gaps, of up to 0.3 eV, and an optical one of 0.75 eV. A zero can also be false where the real crystal has a lower symmetry."}, "notes": ["The calculation keeps the crystal's symmetry, so it could miss a gap that needs orbitals or charges to order, or atoms to pair."], "values": {"band_gap_eV": 0.0, "band_gap_with_spin_orbit_eV": null}, "structure": {"origin_choice": 2, "cell": {"a": 4.505, "b": 6.496, "c": 9.368}, "sites": [["Ba", "2a", 0.25, 0.25, 0.1217], ["Ba", "2a", 0.25, 0.25, 0.6448], ["Au", "2b", 0.25, 0.75, 0.6168], ["S", "2b", 0.25, 0.75, 0.1126]], "relaxed_in": "r²SCAN+rVV10", "starting_structure": "a calculated one from the Open Quantum Materials Database"}, "ground_state": {"method": "r²SCAN+rVV10", "program": "dft", "energy_above_hull_meV_per_atom": 101, "band_gap_eV": 0.0, "band_gap_with_spin_orbit_eV": 0.0, "magnetic_order": "none"}, "notes_on_the_results": {"notes": ["HSE06 with spin–orbit coupling wasn't run, since so plain a metal would have no gap with it either."]}, "run_times": {"this_property": ["HSE06 single point with band energies (8 atoms, 72 k-points, bands at 10 k-points): 24 s on 16 vCPUs (AMD EPYC)."]}}